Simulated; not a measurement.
{"formula": "CsNaMnBr4", "space_group": "P2_1/m", "property": "effective masses", "method": {"name": "r²SCAN+U+rVV10 without spin–orbit coupling or phonons, as the bare bands' conductivity masses, averaged over each edge's carriers at 300 K", "program": "The DFT code and BoltzTraP2 26.3.1", "known_error": "We have no test on magnets, whose masses depend strongly on the functional and the U."}, "notes": ["A carrier's mass is the harmonic mean over directions.", "The distance to the next band is the least at one k-point, among the states within 0.1 eV of the edge.", "The moments are held in their order, which a real crystal may have lost at 300 K. Another order, even of nearly the same energy, can halve or double a heavy mass.", "Values are capped at 50 mₑ. A heavier mass is only rough, and the interpolation's noise can make it far too light.", "These masses can depend strongly on the U, and with the same U two codes differed by a quarter in one of our tests. Real carriers in such a crystal may hop as small polarons, which are left out.", "The remaining notes are on the crystal's structure and ground state.", "In our tests on five chlorides and bromides, the gap in r²SCAN with a U was up to 1.5 eV too narrow.", "r²SCAN+U+rVV10 can choose the wrong magnetic order, or give one to a crystal that really has none."], "structure": {"cell": {"a": 6.883, "b": 7.466, "c": 9.676, "beta": 108.58}, "sites": [["Cs", "2e", 0.2391, 0.25, 0.0589], ["Na", "2e", 0.1961, 0.25, 0.5373], ["Mn", "2e", 0.7812, 0.25, 0.6748], ["Br", "2e", 0.5334, 0.25, 0.4254], ["Br", "2e", 0.6271, 0.25, 0.8757], ["Br", "4f", 0.0335, -0.0047, 0.7127]], "relaxed_in": "r²SCAN+U+rVV10 (U = 1.7 eV on Mn)", "starting_structure": "a calculated one from the Alexandria database"}, "values": {"electron_mass_mₑ": 0.44, "electron_masses_by_direction_mₑ": {"along b": 0.41, "at 3° from the normal to the bc plane": 0.44, "at 3° from c": 0.48}, "electron_density_of_states_mass_mₑ": 0.42, "effective_density_of_conduction_states_at_300_K_per_cm3": 6.9e+18, "conduction_bottom_at": "Γ", "distance_to_the_next_conduction_band_of_its_spin_eV": 0.23, "hole_mass_mₑ": 1.7, "hole_masses_by_direction_mₑ": {"along b": 0.56, "at 2° from a": "over 50", "at 2° from the normal to the ab plane": "over 50"}, "hole_density_of_states_mass_mₑ": 6.1, "effective_density_of_valence_states_at_300_K_per_cm3": 3.8e+20, "valence_top_at": "Γ", "distance_to_the_next_valence_band_of_its_spin_eV": 0.24}, "ground_state": {"method": "r²SCAN+U+rVV10", "program": "dft", "energy_above_hull_meV_per_atom": 74, "magnetic_order": "antiferromagnetic"}, "notes_on_the_results": {"notes": ["Holes, whose edge lies at Γ: 0.56 mₑ along b, 270 at 2° from a and 1900 at 2° from the normal to the ab plane, with a harmonic mean of 1.67. Their density-of-states mass, with all bands and valleys, is 6.14 mₑ. At the edge's own wavevector, the next band of its spin lies 0.34 eV lower. Among the states within 0.1 eV of the edge, that vertical distance falls to about 0.24 eV."]}, "run_times": {"this_property": ["r²SCAN+U+rVV10 single point with band energies, 6 runs (14 atoms, 90 k-points, spin-polarised): from 28 s (bands at 5 k-points) to 2.5 min (bands at 320 k-points) on 16 vCPUs (Intel Xeon), summing to 8.5 min.", "BoltzTraP2, band interpolation and Boltzmann transport (14 atoms, 16 bands, 514 irreducible k-points): 23 s on 4 vCPUs (AMD EPYC).", "Together these used 2.3 vCPU-hours."]}}